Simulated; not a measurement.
{"formula": "In6SnBi", "space_group": "P4/mmm", "property": "plasma frequency and Fermi velocity", "method": {"name": "r²SCAN", "program": "The DFT code and BoltzTraP2 26.3.1", "known_error": "In our tests on 28 metals, its plasma frequencies missed the measured ones by 13% in the median and were mostly too high, most of all in the magnets Fe and FeSn, at 1.7 and 2.6 times the measured."}, "notes": ["BoltzTraP2 interpolated the bands from 2763 irreducible k-points. The sums over the Fermi surface are at 300 K, without spin–orbit coupling. The plasma frequency is Drude's, unscreened. All electrons are taken to have one mean free path λ, which isn't calculated. Correlations that make electrons heavier are left out.", "The remaining notes are on the crystal's structure and ground state.", "r²SCAN puts grey tin, the reference for Sn, about 0.1 eV per atom too far below white tin, the metal (against the real difference in Mehl et al., arXiv:2010.07168). So a metal's formation energy can be about 0.1 eV too high for each Sn atom, as our fit to measured intermetallics also finds, with a wide scatter. That changes its energy above the hull only where elemental Sn is a competing phase."], "structure": {"cell": {"a": 6.412, "c": 5.356}, "sites": [["In", "2e", 0, 0.5, 0.5], ["In", "4j", 0.2478, 0.2478, 0], ["Sn", "1b", 0, 0, 0.5], ["Bi", "1d", 0.5, 0.5, 0.5]], "relaxed_in": "r²SCAN", "starting_structure": "a calculated one from the Alexandria database"}, "values": {"plasma_frequency_eV": 7.74, "rms_fermi_velocity_1e5_m_per_s": 11.6, "resistivity_times_mean_free_path_1e-16_ohm_m2": 10.1, "lowest_plasma_frequency_eV": 7.06, "highest_plasma_frequency_eV": 8.06, "resistivity_times_mean_free_path_along_best_axis_1e-16_ohm_m2": 9.57, "resistivity_times_mean_free_path_along_worst_axis_1e-16_ohm_m2": 11.4}, "ground_state": {"method": "r²SCAN", "program": "dft", "energy_above_hull_meV_per_atom": 90, "magnetic_order": "none"}, "notes_on_the_results": {"notes": ["The plasma frequency is 8.06 eV in the ab plane and 7.06 along c, with a root mean square of 7.74. On their own k-mesh, these sums have 0.47 states per eV and atom at the Fermi level.", "The resistivity times λ is 9.57 × 10⁻¹⁶ Ω m² in the ab plane and 11.4 along c, with a harmonic mean of 10.1.", "The remaining notes are on the crystal's structure and ground state.", "The crystal's relaxation began in space group Cmmm with 8 atoms in the primitive cell, and ended within 0.03 Å of the higher symmetry of space group P4/mmm.", "Started from a learned potential's guess instead, DFT relaxes the crystal into another form, with space group Cmmm and 27.54 Å³ per atom, which is 4 meV per atom lower."]}, "run_times": {"this_property": ["r²SCAN single point with band energies (8 atoms, 180 k-points, bands at 63 k-points): 13 s on 4 vCPUs (AMD EPYC).", "r²SCAN single point with band energies, 9 runs (8 atoms, 180 k-points): from 7 s (bands at 155 k-points) to 29 s (bands at 1,382 k-points) on 16 vCPUs, summing to 2.5 min.", "BoltzTraP2, band interpolation and Boltzmann transport, 5 runs (8 atoms, 9 bands): from 10 s (63 irreducible k-points) to 74 s (2,763 irreducible k-points) on 4 vCPUs (AMD EPYC), summing to 2.5 min.", "Together these used 51 vCPU-minutes."]}}